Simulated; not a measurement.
{"formula": "Ta2NbP", "space_group": "Cmcm", "property": "optical response and colour of a metal", "method": {"name": "r²SCAN", "program": "dft", "known_error": "In our tests on 21 metals, its reflectance near 633 nm missed the measured one by 4 percentage points in the median, but by 19 to 28 in copper, TiN and AuAl₂, and in an earlier test by 38 in VN."}, "notes": ["The spectrum is that of independent particles, without local fields or spin–orbit coupling. The free electrons' damping isn't calculated, but taken as 0.1 eV. The transitions between bands are smeared by 0.1 eV, and their lifetimes, which would smooth peaks and dips, are left out.", "A reflectance is a flat surface's at normal incidence, and the colour is that of its mirror reflection in daylight. They and ε are means over polarisations. The film is free-standing and has that mean ε, and the sunlight is AM1.5G. The sphere is far smaller than the wavelength, and a value for a range is a mean over photon energy.", "The lowest plasmon is taken as the first energy at which ε₁ rises through zero with an ε₂ under 2, or under 5 if that zero is sharp. The strongest peak of energy loss can lie far higher. Over 8 eV ε₁ often grazes zero, so the plasmon can be many eV wide, and another zero could have counted. Its energy hasn't been tested against measurement."], "structure": {"cell": {"a": 3.429, "b": 9.646, "c": 7.94}, "sites": [["Ta", "8f", 0, 0.1431, 0.0544], ["Nb", "4c", 0, 0.4549, 0.25], ["P", "4c", 0, 0.7449, 0.25]], "relaxed_in": "r²SCAN", "starting_structure": "a calculated one from the Alexandria database"}, "values": {"unscreened_plasma_energy_of_free_electrons_eV": 3.93, "least_unscreened_plasma_energy_over_polarisations_eV": 3.87, "polarisation_of_plasmon_and_onset": "none, as they are those of the mean ε", "lowest_plasmon_eV": 21.5, "interband_onset_eV": null, "reflectance_percent": {"450 nm": 52, "550 nm": 53, "633 nm": 56, "650 nm": 56}, "permittivity_at_633_nm": {"ε1": 1.5, "ε2": 24}, "interband_ε2": {"0.5 eV": 96, "0.75 eV": 62, "1 eV": 38, "1.25 eV": 31, "1.5 eV": 27, "2 eV": 23, "3 eV": 18, "5 eV": 12}, "colour_CIELAB": {"L*": 78, "a*": 2, "b*": 2, "C*": 2}, "sunlight_absorbed_by_an_opaque_piece_percent": 41, "daylight_through_a_10_nm_film_percent": 20, "width_of_hyperbolic_range_eV": 0.0, "absorption_of_a_small_sphere_in_water_um2_per_um3": {"400 to 700 nm": 12, "700 to 1350 nm": 4.6}, "mean_interband_ε2_from_800_to_2500_nm": 47}, "ground_state": {"method": "r²SCAN", "program": "dft", "energy_above_hull_meV_per_atom": 13, "magnetic_order": "none"}, "notes_on_the_results": {"notes": ["The free electrons' plasma energy is 3.93 eV (3.9 along a, 4.0 along b and 3.9 along c). The mean ε₁ first rises through zero at 1.43 eV, but with an ε₂ of 28 that is too damped to count as a plasmon. The lowest zero that is sharp, or has little loss, is the plasmon at 21.50 eV.", "The mean ε₂ of the transitions between bands is already over 1 at 0.3 eV, the lowest energy that is looked at, so no onset is given. A clear window, in which it stays under 1 just above the plasmon, is looked for only where the plasmon lies under 5 eV.", "At 633 nm, by axis, ε is −2.0 + 22i along a, −0.34 + 28i along b and 6.7 + 22i along c. Depending on the polarisation, it reflects 57% along a, 59% along b and 51% along c, a contrast of 8 points.", "The absorption of a small sphere of it in water has no strong, clear peak between 0.5 and 5 eV, but rises to 44 μm² per μm³ by 5 eV. The sphere's plasmon needs ε₁ near −3.5 and a small ε₂.", "From 1.39 eV to 2.32 eV, ε₁ is negative for one polarisation and positive for another, and that is the widest of several such stretches. But to count as hyperbolic it has to be larger in size than ε₂ in both, and no such range is 0.05 eV wide. Within that stretch it comes nearest at 1.76 eV, where ε is −3.6 + 26i along a, 3.2 + 29i along b and 5.3 + 22i along c."]}, "run_times": {"this_property": ["r²SCAN single point with independent-particle optics (8 atoms, 432 k-points, 216-point k-mesh for the optics, 116 bands, k·p interpolation between the k-points): 97 s on 4 vCPUs (AMD EPYC)."]}}